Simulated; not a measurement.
{"property": "formation energy and charge levels of a defect in a 2D semiconductor or insulator", "host": "monolayer MoSSe (Janus 2H)", "formula": "MoSSe", "defect": "an adatom of N on the S face", "symbol": "N_ad", "series": ["Adatoms on the S face, in monolayer MoSSe, with what is put in changing", "Monolayers with N as an adatom, with the host changing"], "method": "Plane-wave PAW DFT in our DFT code, on a free-standing monolayer that repeats only in its plane, with no symmetry and no vibrations. r²SCAN+rVV10 made 100 rough relaxations in a cell of 48 sites at one k-point, from different sites, remade bonds, random moves and net spins, and from the lowest neutral shapes among 120 relaxations in the learned potential PET-MAD and in another. r²SCAN+rVV10 relaxed the lowest few at each charge in the main cell of 108 sites at Γ, and HSE06, which has no dispersion here, relaxed the lowest few of those, and each charge's shape at the next. r²SCAN+rVV10 also tried HSE06's lowest. rev-vdW-DF2 relaxed only r²SCAN+rVV10's lowest, or failing that HSE06's. Each of these three functionals has its own lattice, which is held. Forces were brought under 0.025 eV/Å. The charges from −2 to +2 were tried. The screened hybrid is a single point on HSE06's structure. It is r²SCAN with a share of exact exchange that follows the sheet's calculated screening, from 6% at short range to 100% at long range. Spin–orbit coupling is only in the values that name it, which are single points with any moment along the normal. Each listed charge's lowest state in the main cell was tested by our DFT code's search for lower electronic states. A charged cell is corrected to a lone defect by our own form of the dielectric-slab correction (after Komsa and others, Phys. Rev. X 4, 031044), with r²SCAN+rVV10's static polarisabilities and the far atoms' potentials.", "lab_check_and_known_error": "This kind missed its lab check for levels, sites and ionisation energies, and passed it for the type of doping. The levels were measured by tunnelling in Mo and W dichalcogenides on substrates, while these sheets are free, and are themselves uncertain by 0.1 to 0.35 eV. With spin–orbit shifts added, HSE06's one-electron levels missed 21 measured depths by 0.30 eV on average (14% of the gap, against a mark of 10%), mostly by being shallower, and ordered 87% of clearly different pairs rightly. Its charge transition levels missed 12 by 0.29 eV (15%), the screened hybrid's by 0.27 (14%), and both ordered only 55% rightly. HSE06 had the measured type of doping in 24 of 26 cases, and the site, shape or spin in 10 of 14, some of them measured on thicker crystals, and two hosts' ionisation energies missed by 3% on average. Before doubtful measurements were set aside those were 25 of 29, 10 of 15 and, for three hosts, 6%. No formation energy was checked against a measurement. In r²SCAN+rVV10, and mostly in Mo and W dichalcogenides, a cell about twice as large moved formation energies and levels by 0.02 eV on average (under 1% of the mean energy or gap), though a shallow carrier's can move by 0.2. In that functional VASP repeated 49 formation energies to 0.02 eV on average (0.7% of their mean size), and 99 levels to under 0.01 eV (0.3% of the gap). In 59 cases from across this kind, a search with three times the starts found an HSE06 state that was over 0.1 eV lower (4% of a typical gap) at 10 of 195 charges, by up to 0.85 eV, though at none in a Mo or W dichalcogenide.", "definitions": "A defect counts as named while its guests stay near their sites and no other atom leaves its own by most of a bond. Other defects of the same atoms, such as swaps, weren't searched in full. Charge transition levels are thermodynamic, between the lowest shapes and spins found at each charge, and include the weakly screened energy of charging a sheet in vacuum. Of the band gaps, only the screened hybrid's and G₀W₀'s have that energy too, so a level just beyond another method's edge (a negative depth) can be inside a free sheet's gap. The screened hybrid's depths can be a few tenths of an eV too large, as its gap is mostly wider than G₀W₀'s and lacks spin–orbit coupling. A substrate or a dielectric would narrow the gap, and make donors and acceptors shallower. A carrier spreads over the cell if its mean weight on the outer half of the atoms is over 60% of that on all. A charge that is only such a carrier isn't counted, and a method that doesn't hold a charge has no value for its levels. A defect that is positive at mid-gap acts as a donor, and one that is negative as an acceptor, while a neutral one may still be a deep trap. There two charges are given where a level lies within 0.1 eV, and a neutral defect's spread carrier counts as given up. The screening length is 2π times the in-plane polarisability. One-electron levels are Kohn–Sham eigenvalues above that method's valence band, aligned by the far atoms with no charge correction. They're among the ten bands on either side of the last filled one, less those that spread over the cell. Without spin or spin–orbit coupling each holds two electrons. HSE06's solid reservoirs have r²SCAN+rVV10's cells, which are scaled to its own minimum unless they hold layers, chains or molecules. In a limit that is rich in one of the host's elements, the monolayer sets the other's, and no further compound is considered. A method in which the monolayer is unstable against its elements has no such limits. Heights count from the bent sheet, and nearest atoms are in Å from the defect's middle, with z along the normal. Moments are Hirshfeld's. A small v is a vacancy.", "notes": ["In HSE06 and r²SCAN+rVV10 neutral N_ad is metastable, since the same atoms are lower as another defect, which is described at the end. No barrier between them was calculated, and no other neutral value is of that form.", "In r²SCAN+rVV10 the level to the charge +2 lies well inside the valence band, and isn't listed.", "At the charge -2, r²SCAN+rVV10 didn't hold a further electron at the defect."], "host_values": {"vacuum": "Energies count from the mean of the two faces' vacuum levels. In HSE06 that of the S face, at positive z, lies 0.78 eV above the Se face's.", "lattice_constants_Å": {"HSE06": [3.215], "r²SCAN+rVV10": [3.237], "rev-vdW-DF2": [3.236]}, "bonds_in_HSE06_Å": {"Mo–S": [2.4], "Mo–Se": [2.5]}, "band_gap_eV": {"HSE06": 2.1, "screened hybrid": 2.59, "r²SCAN+rVV10": 1.67, "rev-vdW-DF2": 1.61, "r²SCAN+rVV10 with spin–orbit coupling": 1.6, "G₀W₀ from r²SCAN, on HSE06's structure": 2.33}, "valence_band_from_the_vacuum_eV": {"HSE06": -6.07, "screened hybrid": -6.33, "r²SCAN+rVV10": -5.88, "rev-vdW-DF2": -5.86, "r²SCAN+rVV10 with spin–orbit coupling": -5.82}, "static_screening_length_in_r²SCAN+rVV10_Å": 46.3, "formation_energy_eV_per_formula_unit": {"HSE06": -2.58, "r²SCAN+rVV10": -2.38, "rev-vdW-DF2": -2.23}}, "formation_energy_when_neutral_eV": {"caution": "Some of these results are doubtful; see the notes after them.", "from N₂ gas": {"HSE06": 4.01, "r²SCAN+rVV10": 3.6, "rev-vdW-DF2": 3.47}, "notes_on_the_results": {"caution": ["At the charge 0 the same atoms were 1.4 eV lower as another defect, in HSE06, which isn't counted."]}}, "energy_released_as_the_free_neutral_atom_joins_the_sheet_eV": {"HSE06": 0.89, "r²SCAN+rVV10": 1.2, "rev-vdW-DF2": 1.69}, "charge_with_the_Fermi_level_at_mid_gap": {"HSE06": "0", "screened hybrid": "0", "r²SCAN+rVV10": "0", "rev-vdW-DF2": "0"}, "charges_stable_within_the_gap": {"HSE06": [1, 0, -1], "screened hybrid": [1, 0, -1]}, "charge_transition_levels": [{"transition": "(+1/0)", "caution": "Some of these results are doubtful; see the notes after them.", "from_the_vacuum_eV": {"HSE06": -5.32, "screened hybrid": -5.38, "r²SCAN+rVV10": -5.37, "rev-vdW-DF2": -5.37, "r²SCAN+rVV10 with spin–orbit coupling": -5.37}, "above_the_valence_band_eV": {"HSE06": 0.75, "screened hybrid": 0.95, "r²SCAN+rVV10": 0.51, "rev-vdW-DF2": 0.5, "r²SCAN+rVV10 with spin–orbit coupling": 0.45}, "below_the_conduction_band_eV": {"HSE06": 1.35, "screened hybrid": 1.64, "r²SCAN+rVV10": 1.16, "rev-vdW-DF2": 1.12, "r²SCAN+rVV10 with spin–orbit coupling": 1.15}, "notes_on_the_results": {"caution": ["At the charge +1 the same atoms were 0.9 eV lower as another defect, in r²SCAN+rVV10's rough search, which isn't counted. At the charge 0 the same atoms were 1.4 eV lower as another defect, in HSE06, which isn't counted."]}}, {"transition": "(0/-1)", "caution": "Some of these results are doubtful; see the notes after them.", "from_the_vacuum_eV": {"HSE06": -4.46, "screened hybrid": -4.58, "r²SCAN+rVV10": -4.54, "rev-vdW-DF2": -4.55, "r²SCAN+rVV10 with spin–orbit coupling": -4.54}, "above_the_valence_band_eV": {"HSE06": 1.6, "screened hybrid": 1.75, "r²SCAN+rVV10": 1.34, "rev-vdW-DF2": 1.31, "r²SCAN+rVV10 with spin–orbit coupling": 1.28}, "below_the_conduction_band_eV": {"HSE06": 0.5, "screened hybrid": 0.84, "r²SCAN+rVV10": 0.33, "rev-vdW-DF2": 0.3, "r²SCAN+rVV10 with spin–orbit coupling": 0.32}, "notes_on_the_results": {"caution": ["At the charge 0 the same atoms were 1.4 eV lower as another defect, in HSE06, which isn't counted."]}}], "agreement_of_the_methods": "HSE06, r²SCAN+rVV10 and rev-vdW-DF2 agree on the sign of the formation energy from the elements, and span 0.54 eV, or 13% of the largest. HSE06, screened hybrid, r²SCAN+rVV10 and rev-vdW-DF2 agree on its charge at mid-gap. From the vacuum, the 4 functionals' (+1/0) levels span 0.06 eV, or 3% of HSE06's gap. From the vacuum, the 4 functionals' (0/-1) levels span 0.12 eV, or 6% of HSE06's gap.", "states": [{"charge": 1, "method": "HSE06", "net_spin_μB": 0, "structure": "One N lies 1.59 Å from the sheet's middle plane, with 1 S at 1.57 Å and 2 Mo at 2.01 and 2.33 Å. Of the host's atoms, these have drawn apart: Mo–S from 2.40 to 3.15 Å.", "Bader_charges_e": ["N -1.35"], "one_electron_levels_in_the_gap_eV": {"HSE06": ["1.48: empty, 44% on Mo, 23% on S, 20% on Se, 13% on N", "1.96: empty, 78% on Mo, 12% on Se, 9% on S"], "r²SCAN+rVV10 with spin–orbit coupling": ["0.95 (×2): empty", "1.43 (×2): empty", "1.50 (×2): empty"]}, "charge_correction_eV": 0.75, "nearest_atoms": ["N 0.00 0.00 1.71", "S 0.82 1.31 2.02", "Mo 0.50 -1.29 0.25", "Mo -1.05 1.60 0.38", "S -1.16 -2.30 1.68", "S -2.76 0.63 1.75", "S 2.18 -2.18 1.69", "Se 0.60 0.67 -1.30", "Mo 2.30 1.70 0.22", "Mo -2.70 -1.24 0.19", "S -1.09 3.56 1.75"]}, {"charge": 0, "method": "HSE06", "net_spin_μB": 1, "structure": "One N lies 1.57 Å from the sheet's middle plane, with 1 S at 1.59 Å and 2 Mo at 2.13 Å. Of the host's atoms, these have drawn apart: Mo–S from 2.40 to 3.05 Å and Mo–S from 2.40 to 3.06 Å.", "largest_moments_μB": ["S 0.49", "N 0.13", "Mo 0.07", "Mo 0.07", "Mo 0.05"], "Bader_charges_e": ["N -1.42"], "one_electron_levels_in_the_gap_eV": {"HSE06": ["0.18 (×2): up, filled, 38% on Mo, 34% on S, 16% on N, 11% on Se", "0.24: down, filled, 40% on Mo, 27% on S, 24% on N, 9% on Se", "1.62: down, empty, 47% on S, 33% on Mo, 12% on Se, 9% on N"], "r²SCAN+rVV10 with spin–orbit coupling": ["0.19: filled", "0.22: filled", "0.27: filled", "1.02: empty"]}, "nearest_atoms": ["N 0.00 0.00 1.66", "S 1.29 0.76 2.20", "Mo 0.57 -1.48 0.24", "Mo -1.00 1.23 0.24", "S -1.05 -2.48 1.67", "S -2.68 0.34 1.67", "Se 0.71 0.42 -1.37", "Mo 2.43 1.41 0.19", "S 2.25 -2.38 1.69", "S -0.94 3.15 1.70", "Mo -2.60 -1.50 0.12"], "next_states_found": [{"higher_by_eV": {"HSE06": 0.0}, "net_spin_μB": 1, "structure": "One N lies 1.50 Å beyond the sheet's outer plane of atoms, in line with a site of S along the normal, with 1 S at 1.53 Å."}]}, {"charge": -1, "method": "HSE06", "net_spin_μB": 0, "structure": "One N lies 1.50 Å beyond the sheet's outer plane of atoms, in line with a site of S along the normal, with 1 S at 1.47 Å.", "Bader_charges_e": ["N -1.35"], "one_electron_levels_in_the_gap_eV": {"HSE06": ["0.77 (×2): filled, 38% on N, 37% on Mo, 17% on S, 9% on Se"], "r²SCAN+rVV10 with spin–orbit coupling": ["0.76 (×4): filled"]}, "charge_correction_eV": 0.84, "nearest_atoms": ["N 0.00 0.00 3.08", "S 0.00 0.00 1.60", "S 1.60 2.76 1.58", "S -1.60 2.77 1.58", "S 3.20 0.00 1.58", "S -1.59 -2.77 1.58", "S -3.20 0.00 1.58", "S 1.59 -2.77 1.58", "Mo 1.63 0.94 0.03", "Mo -1.63 0.94 0.03", "Mo 0.00 -1.88 0.03"], "next_states_found": [{"higher_by_eV": {"HSE06": 0.0}, "net_spin_μB": 0, "structure": "One N lies 1.41 Å from the sheet's middle plane, with 1 S at 1.64 Å and 2 Mo at 2.03 Å. Of the host's atoms, these have drawn apart: Mo–S from 2.40 to 3.13 Å (×2)."}]}], "lowest_neutral_shapes_of_the_search": [{"method": "r²SCAN+rVV10, roughly, in the small cell", "above_the_lowest_eV": 0.0, "net_spin_μB": 1, "structure": "One N lies 1.57 Å from the sheet's middle plane, with 1 S at 1.59 Å and 2 Mo at 2.15 Å. Of the host's atoms, these have drawn apart: Mo–S from 2.41 to 3.06 Å and Mo–S from 2.41 to 3.08 Å."}, {"method": "r²SCAN+rVV10, roughly, in the small cell", "above_the_lowest_eV": 0.05, "net_spin_μB": 1, "structure": "One N lies 1.51 Å beyond the sheet's outer plane of atoms, in line with a site of S along the normal, with 1 S at 1.53 Å."}, {"method": "r²SCAN+rVV10, roughly, in the small cell", "above_the_lowest_eV": 0.24, "net_spin_μB": 1, "structure": "One N lies 0.44 Å beyond the sheet's outer plane of atoms, with 1 S at 1.59 Å and 1 Mo at 2.12 Å. Of the host's atoms, these have drawn apart: Mo–S from 2.41 to 3.13 Å."}], "the_same_neutral_atoms_as_another_defect": {"lower_by_eV": {"HSE06": 1.36, "r²SCAN+rVV10": 1.3}, "method": "HSE06", "net_spin_μB": 1, "structure": "One S lies 1.24 Å outwards and 0.09 Å sideways from a site of S, with 1 N at 1.65 Å. From it, that site's other neighbours are 3 Mo at 3.25 and 3.35 (×2) Å. One N lies 0.41 Å inwards from a site of S, with 1 S at 1.65 Å and 3 Mo at 2.12 (×2) and 2.15 Å."}, "run_times": ["r²SCAN+rVV10 single point in our DFT code (48 atoms): 18 s on 4 vCPUs (AMD EPYC).", "r²SCAN+rVV10 rough relaxations of the search, up to eight in turn, in our DFT code, 19 runs (49 atoms): 50 to 3,269 s each on 4 vCPUs (AMD EPYC, Intel Xeon).", "relaxations with a learned potential, and not DFT (49 atoms): 9 s on one shared H100.", "relaxations with the learned potential PET-MAD, and not DFT (49 atoms): 115 s on 16 vCPUs (AMD EPYC).", "r²SCAN+rVV10 single point in our DFT code, 5 runs (108 to 109 atoms): 34 to 83 s each on 16 vCPUs (AMD EPYC).", "r²SCAN+rVV10 relaxation in our DFT code, 15 runs (109 atoms): 51 to 917 s each on 16 vCPUs (AMD EPYC, Intel Xeon).", "HSE06 single point in our DFT code (108 atoms): 14 s on one H200.", "HSE06 relaxation in our DFT code, 2 runs (109 atoms): 16 to 27 s each on one H100.", "HSE06 relaxation in our DFT code, 3 runs (109 atoms): 16 to 28 s each on one H200.", "r²SCAN+rVV10 search for a lower electronic state in our DFT code, 5 runs (109 atoms): 181 to 409 s each on 16 vCPUs (AMD EPYC).", "HSE06 search for a lower electronic state in our DFT code, 4 runs (109 atoms): 45 to 98 s each on one H200.", "HSE06 relaxation in our DFT code, 3 runs (109 atoms): 253 to 1,302 s each on 16 vCPUs (AMD EPYC).", "screened hybrid single point in our DFT code (108 atoms): 28 s on one H200.", "screened hybrid single point with a search for a lower electronic state in our DFT code, 3 runs (109 atoms): 47 to 118 s each on one H200.", "rev-vdW-DF2 single point in our DFT code (108 atoms): 40 s on 16 vCPUs (AMD EPYC).", "rev-vdW-DF2 relaxation with a search for a lower electronic state in our DFT code, 3 runs (109 atoms): 62 to 168 s each on 16 vCPUs (AMD EPYC).", "r²SCAN+rVV10 spin–orbit single point in our DFT code (108 atoms): 14 s on one H200.", "r²SCAN+rVV10 spin–orbit single point with a search for a lower electronic state in our DFT code, 2 runs (109 atoms): 26 to 41 s each on one H100.", "HSE06 search for a lower electronic state in our DFT code, 2 runs (109 atoms): 59 to 72 s each on one H100.", "r²SCAN+rVV10 spin–orbit single point with a search for a lower electronic state in our DFT code (109 atoms): 21 s on one H200."]}